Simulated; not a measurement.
{"material": "Pt(001) on TaC(110) (rock salt structure)", "family": "metal films on ceramics with which they would react", "design": {"metal": "Pt(001)", "substrate": "TaC(110)"}, "interface": "Pt(001) on TaC(110) (rock salt structure)", "metal_structure": "fcc", "model": "A clean film on a clean face, at 0 K. It is strained to a common cell with at least six of its atoms to a layer, and never to a smaller one or a multiple of that, even where the two lattices match, so it usually meets the face at many different sites. The work of adhesion is the work to part them, or twice the metal's surface energy if that is less. The contact angle follows from it by the Young–Dupré equation.", "method": "r²SCAN+rVV10 with PAW at 450 eV, in the DFT code. The learned potential PET-MAD searched for the face's reconstruction and the film's placing, and DFT relaxed the lowest that it found, with the ceramic's lower half held and the film's outer layers rigid. There is no dipole correction. Each material's crystal and surface energy, and an insulator's band edges, were calculated once beforehand, and aren't among this design's timed runs.", "check_against_measurements": {"summary": "This method failed its check. On 45 pairs that would react, changes in the work of adhesion were 1.3 J/m² from those of liquid drops, mostly read at second hand, where 0.45 was allowed and predicting none gives 0.94. Under half of the large changes had the right sign. The drops' works were divided by 0.78, for temperature. A real drop lies on the products of its reaction, while this film lies on the unreacted crystal. The angle was not scored, and the height and any barrier are unchecked.", "properties": {}}, "work_of_adhesion_J_per_m2": 4.76, "work_to_part_J_per_m2": 4.76, "work_to_part_before_sides_relax_J_per_m2": 5.51, "work_to_part_by_PET_MAD_J_per_m2": 4.24, "given_back_as_sides_relax_J_per_m2": {"film": 0.52, "ceramic": 0.24}, "contact_angle_degrees": 25, "metal_surface_energy_J_per_m2": 2.5, "ceramic_surface_energy_mean_of_both_faces_J_per_m2": 3.75, "first_layer_above_highest_ceramic_atom_angstrom": 1.84, "first_layer_to_nearest_ceramic_atom": {"Pt–C": {"least_angstrom": 2.03, "mean_angstrom": 2.55, "film_atoms": 11, "film_atoms_near_the_least": 6, "near_means_within_angstrom": 0.35}, "Pt–Ta": {"least_angstrom": 2.5, "mean_angstrom": 2.64, "film_atoms": 11, "film_atoms_near_the_least": 11, "near_means_within_angstrom": 0.35}}, "in_the_top_angstrom_of_a_cell_of_the_bare_face": "1 C and 1 Ta", "area_angstrom2": 84.2, "film_principal_strains": [0.0263, -0.0324], "angle_as_laid_between_film_shortest_in_plane_bond_and_face_shortest_repeat_degrees": 25.2, "k_mesh": [4, 2, 1], "structure_relaxed_by_PET_MAD": {"cell_angstrom": [[-6.299, 0.0, 0.0], [-3.15, -13.363, 0.0], [0.0, 0.0, 26.978]], "elements": ["C", "C", "C", "C", "C", "C", "Ta", "Ta", "Ta", "Ta", "Ta", "Ta", "C", "C", "C", "C", "C", "C", "Ta", "Ta", "Ta", "Ta", "Ta", "Ta", "C", "C", "C", "C", "C", "C", "Ta", "Ta", "Ta", "Ta", "Ta", "Ta", "C", "C", "C", "C", "C", "C", "Ta", "Ta", "Ta", "Ta", "Ta", "Ta", "C", "C", "C", "C", "C", "C", "Ta", "Ta", "Ta", "Ta", "Ta", "Ta", "C", "C", "C", "C", "C", "C", "Ta", "Ta", "Ta", "Ta", "Ta", "Ta", "Pt", "Pt", "Pt", "Pt", "Pt", "Pt", "Pt", "Pt", "Pt", "Pt", "Pt", "Pt", "Pt", "Pt", "Pt", "Pt", "Pt", "Pt", "Pt", "Pt", "Pt", "Pt", "Pt", "Pt", "Pt", "Pt", "Pt", "Pt", "Pt", "Pt", "Pt", "Pt", "Pt", "Pt", "Pt", "Pt", "Pt", "Pt", "Pt", "Pt", "Pt", "Pt", "Pt", "Pt"], "positions_angstrom": [[-6.299, -6.68, 5.5], [-6.299, -2.226, 5.5], [-3.149, -6.68, 5.5], [-3.149, -2.226, 5.5], [-6.299, -11.134, 5.5], [-3.149, -11.134, 5.5], [-6.299, -8.906, 5.688], [-6.299, -4.452, 5.688], [-3.149, -8.906, 5.688], [-3.149, -4.452, 5.688], [-6.299, -13.361, 5.688], [-3.149, -13.361, 5.688], [-4.724, -8.907, 7.068], [-4.724, -4.453, 7.068], [-7.874, -8.907, 7.068], [-1.574, -4.453, 7.068], [-4.724, -13.361, 7.068], [-7.874, -13.361, 7.068], [-4.724, -6.679, 6.974], [-4.724, -2.225, 6.974], [-7.874, -6.679, 6.974], [-1.574, -2.225, 6.974], [-4.724, -11.134, 6.974], [-7.874, -11.134, 6.974], [-6.299, -6.681, 8.652], [-6.299, -2.227, 8.652], [-3.15, -6.681, 8.652], [-3.15, -2.227, 8.652], [-6.299, -11.136, 8.652], [-3.15, -11.136, 8.652], [-6.299, -8.908, 8.652], [-6.299, -4.454, 8.652], [-3.15, -8.908, 8.652], [-3.15, -4.454, 8.652], [-3.15, 0.0, 8.652], [0.0, 0.0, 8.652], [-4.702, -8.913, 10.23], [-4.729, -4.45, 10.247], [-7.852, -8.91, 10.225], [-1.59, -4.451, 10.228], [-1.595, 0.004, 10.229], [-4.75, 0.01, 10.232], [-4.712, -6.695, 10.204], [-4.749, -2.204, 10.215], [-1.542, -6.688, 10.209], [-1.59, -2.212, 10.208], [-4.723, -11.136, 10.24], [-7.873, -11.135, 10.221], [-6.23, -6.676, 11.819], [-6.358, -2.232, 11.824], [-3.096, -6.676, 11.815], [-3.197, -2.229, 11.826], [-6.286, -11.135, 11.852], [-3.162, -11.129, 11.855], [-6.246, -8.915, 11.864], [-6.33, -4.455, 11.766], [-3.088, -8.912, 11.836], [-3.145, -4.452, 11.885], [-6.345, -13.354, 11.833], [-3.223, -13.353, 11.878], [-4.68, -8.899, 13.348], [-4.691, -4.443, 13.298], [-7.822, -8.882, 13.38], [-1.694, -4.505, 13.542], [-4.775, -13.372, 13.39], [-7.919, -13.381, 13.36], [-4.664, -6.68, 13.295], [-4.77, -2.196, 13.275], [-1.507, -6.706, 13.242], [-1.622, -2.231, 13.287], [-4.723, -11.116, 13.401], [-7.872, -11.145, 13.312], [-3.683, -3.039, 15.502], [-0.933, -1.927, 15.685], [-4.719, -0.512, 15.351], [-5.444, -6.794, 15.664], [-2.589, -5.476, 15.306], [-6.23, -4.315, 14.6], [-6.6, -10.527, 15.512], [-4.237, -9.18, 15.316], [-7.98, -8.21, 15.35], [-5.293, -12.91, 15.329], [-9.218, -11.548, 15.526], [-5.502, -2.53, 17.549], [-2.969, -1.285, 17.513], [-0.372, -0.064, 17.548], [-7.142, -6.17, 17.541], [-4.464, -4.952, 17.439], [-1.833, -3.749, 17.496], [-8.512, -9.808, 17.546], [-5.953, -8.62, 17.551], [-3.345, -7.377, 17.441], [-7.282, -12.242, 17.532], [-4.75, -11.026, 17.524], [-3.733, -3.13, 19.515], [-1.156, -1.915, 19.515], [-4.878, -0.7, 19.515], [-5.164, -6.774, 19.515], [-2.587, -5.559, 19.515], [-6.31, -4.344, 19.515], [-6.596, -10.418, 19.515], [-4.019, -9.204, 19.515], [-7.741, -7.989, 19.515], [-5.451, -12.848, 19.515], [-9.173, -11.633, 19.515], [-5.594, -2.522, 21.478], [-3.017, -1.307, 21.478], [-0.44, -0.093, 21.478], [-7.026, -6.167, 21.478], [-4.449, -4.952, 21.478], [-1.872, -3.737, 21.478], [-8.457, -9.811, 21.478], [-5.88, -8.596, 21.478], [-3.303, -7.381, 21.478], [-7.312, -12.24, 21.478], [-4.735, -11.026, 21.478]]}, "structure_relaxed_by_DFT": {"cell_angstrom": [[-6.299, 0.0, 0.0], [-3.15, -13.363, 0.0], [0.0, 0.0, 26.978]], "elements": ["C", "C", "C", "C", "C", "C", "Ta", "Ta", "Ta", "Ta", "Ta", "Ta", "C", "C", "C", "C", "C", "C", "Ta", "Ta", "Ta", "Ta", "Ta", "Ta", "C", "C", "C", "C", "C", "C", "Ta", "Ta", "Ta", "Ta", "Ta", "Ta", "C", "C", "C", "C", "C", "C", "Ta", "Ta", "Ta", "Ta", "Ta", "Ta", "C", "C", "C", "C", "C", "C", "Ta", "Ta", "Ta", "Ta", "Ta", "Ta", "C", "C", "C", "C", "C", "C", "Ta", "Ta", "Ta", "Ta", "Ta", "Ta", "Pt", "Pt", "Pt", "Pt", "Pt", "Pt", "Pt", "Pt", "Pt", "Pt", "Pt", "Pt", "Pt", "Pt", "Pt", "Pt", "Pt", "Pt", "Pt", "Pt", "Pt", "Pt", "Pt", "Pt", "Pt", "Pt", "Pt", "Pt", "Pt", "Pt", "Pt", "Pt", "Pt", "Pt", "Pt", "Pt", "Pt", "Pt", "Pt", "Pt", "Pt", "Pt", "Pt", "Pt"], "positions_angstrom": [[-6.299, -6.68, 5.5], [-6.299, -2.226, 5.5], [-3.149, -6.68, 5.5], [-3.149, -2.226, 5.5], [-6.299, -11.134, 5.5], [-3.149, -11.134, 5.5], [-6.299, -8.906, 5.688], [-6.299, -4.452, 5.688], [-3.149, -8.906, 5.688], [-3.149, -4.452, 5.688], [-6.299, -13.361, 5.688], [-3.149, -13.361, 5.688], [-4.724, -8.907, 7.068], [-4.724, -4.453, 7.068], [-7.874, -8.907, 7.068], [-1.574, -4.453, 7.068], [-4.724, -13.361, 7.068], [-7.874, -13.361, 7.068], [-4.724, -6.679, 6.974], [-4.724, -2.225, 6.974], [-7.874, -6.679, 6.974], [-1.574, -2.225, 6.974], [-4.724, -11.134, 6.974], [-7.874, -11.134, 6.974], [-6.299, -6.681, 8.652], [-6.299, -2.227, 8.652], [-3.15, -6.681, 8.652], [-3.15, -2.227, 8.652], [-6.299, -11.136, 8.652], [-3.15, -11.136, 8.652], [-6.299, -8.908, 8.652], [-6.299, -4.454, 8.652], [-3.15, -8.908, 8.652], [-3.15, -4.454, 8.652], [-3.15, 0.0, 8.652], [0.0, 0.0, 8.652], [-4.702, -8.912, 10.228], [-4.728, -4.457, 10.241], [-7.853, -8.914, 10.224], [-1.587, -4.457, 10.221], [-1.592, 0.005, 10.225], [-4.744, 0.001, 10.23], [-4.706, -6.694, 10.253], [-4.753, -2.219, 10.251], [-1.553, -6.687, 10.232], [-1.597, -2.223, 10.254], [-4.722, -11.13, 10.271], [-7.876, -11.139, 10.263], [-6.244, -6.675, 11.814], [-6.333, -2.232, 11.821], [-3.107, -6.678, 11.812], [-3.182, -2.237, 11.824], [-6.288, -11.139, 11.845], [-3.152, -11.137, 11.842], [-6.246, -8.921, 11.836], [-6.318, -4.444, 11.815], [-3.082, -8.908, 11.837], [-3.17, -4.46, 11.865], [-6.333, -13.351, 11.828], [-3.216, -13.382, 11.851], [-4.69, -8.9, 13.323], [-4.72, -4.467, 13.255], [-7.833, -8.886, 13.384], [-1.64, -4.515, 13.548], [-4.767, -13.368, 13.38], [-7.899, -13.393, 13.336], [-4.665, -6.697, 13.31], [-4.744, -2.205, 13.287], [-1.512, -6.699, 13.246], [-1.602, -2.232, 13.296], [-4.71, -11.112, 13.354], [-7.869, -11.168, 13.325], [-3.646, -2.944, 15.543], [-1.053, -1.887, 15.744], [-4.791, -0.452, 15.338], [-5.466, -6.684, 15.676], [-2.713, -5.463, 15.261], [-6.15, -4.119, 14.696], [-6.65, -10.451, 15.524], [-4.287, -9.111, 15.301], [-7.996, -8.142, 15.357], [-5.323, -12.841, 15.311], [-9.247, -11.475, 15.545], [-5.532, -2.452, 17.516], [-2.994, -1.19, 17.519], [-0.405, 0.012, 17.53], [-7.206, -6.104, 17.493], [-4.493, -4.872, 17.429], [-1.89, -3.717, 17.502], [-8.529, -9.722, 17.534], [-5.981, -8.537, 17.53], [-3.387, -7.318, 17.413], [-7.321, -12.189, 17.507], [-4.787, -10.946, 17.498], [-3.765, -3.055, 19.469], [-1.188, -1.84, 19.469], [-4.91, -0.625, 19.469], [-5.196, -6.699, 19.469], [-2.619, -5.484, 19.469], [-6.342, -4.27, 19.469], [-6.628, -10.344, 19.469], [-4.051, -9.129, 19.469], [-7.773, -7.914, 19.469], [-5.483, -12.773, 19.469], [-9.205, -11.558, 19.469], [-5.626, -2.447, 21.432], [-3.049, -1.233, 21.432], [-0.472, -0.018, 21.432], [-7.058, -6.092, 21.432], [-4.481, -4.877, 21.432], [-1.904, -3.662, 21.432], [-8.489, -9.736, 21.432], [-5.912, -8.521, 21.432], [-3.335, -7.307, 21.432], [-7.344, -12.166, 21.432], [-4.767, -10.951, 21.432]]}, "notes_on_the_results": {"warnings": ["By PET-MAD's energies of known phases, these two would react, by 0.34 eV an atom. This is their contact before any new phase has grown."]}, "run_times": ["search of a film's placings with PET-MAD (116 atoms): 100 s on 16 vCPUs (AMD EPYC).", "r²SCAN+rVV10 relaxation of a slab, 5 runs (44 to 116 atoms): 56 to 1,649 s each on 16 vCPUs (AMD EPYC, Intel Xeon)."]}